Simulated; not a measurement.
{"formula": "YZrRu4", "space_group": "F-43m", "property": "Bader charges", "method": {"name": "r²SCAN, with Bader's analysis of the density", "program": "our DFT code", "known_error": "In our tests on over 100 crystals, our DFT code's and VASP's mean charges of an element differed by 0.01 e in the median, and by about 0.3 e at most, in perchlorates, where our DFT code's match a calculation with all the electrons."}, "notes": ["A Bader charge is not an oxidation state: in a salt it's usually smaller, and in an alloy it also counts how the atoms share the space.", "Our own script averages the atoms' charges, and gives any maximum of the density on a bond between two like atoms of a non-metal or metalloid to those atoms.", "Electrons between the atoms, as in an electride, count as an atom's unless the density has a maximum there."], "structure": {"cell": {"a": 7.411}, "sites": [["Y", "4a", 0, 0, 0], ["Zr", "4c", 0.25, 0.25, 0.25], ["Ru", "16e", 0.6247, 0.6247, 0.6247]], "relaxed_in": "r²SCAN", "starting_structure": "a calculated one from the Alexandria database"}, "values": {"mean_charges_e": {"Y": 1.62, "Zr": 1.57, "Ru": -0.8}, "mean_basin_volumes_Å3": {"Y": 13.7, "Zr": 14.4, "Ru": 18.4}}, "ground_state": {"method": "r²SCAN", "program": "our DFT code", "energy_above_hull_meV_per_atom": 82, "magnetic_order": "none"}, "run_times": {"this_property": ["Our DFT code, r²SCAN single point with Bader charges (6 atoms, 1,024 k-points): 16 s on 4 vCPUs (Intel Xeon)."]}}